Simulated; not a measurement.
{"material": "amorphous SiO₂/largely crystalline HfO₂ with an oxide layer of 50% Ba and 50% In", "family": "dipole layers between amorphous silica and largely crystalline hafnia", "design": {"dopant": "In", "codopant": "Ba", "share": 50}, "added_cations_1e14_per_cm2": {"Ba": 3.63, "In": 3.63}, "method": "Learned potentials made this structure. NEP89 quenched the two films, and PET-MAD relaxed them, and then, with every mass set to 25 u, melted the middle of the stack at 5000 K, held it at 3200 K for 4.5 ps, cooled it to 1400 K in 9 ps and then to 100 K, and relaxed it. r²SCAN at 500 eV (PAW, Γ point, dipole correction) then relaxed it for up to 12 steps, towards 0.12 eV/Å. Atoms tagged 0 stayed where the potentials put them, and those tagged 2 moved as one body. The undoped stacks' and crystalline oxides' values were calculated beforehand in the DFT code, with the same PAW files. A threshold shift is the vacuum step of a blank, which is the same stack with a layer of HfO₂, less this stack's.", "check_against_measurements": "This method missed its check: for six elements, differences between mean shifts were 0.32 V off, where 0.25 was allowed and predicting no change gives 0.44. That supports a large change's direction, and not its size. The other quantities are unchecked. No measured shift was compared for Ba. No measured shift was compared for In.", "limits": "There is no silicon channel, gate metal or fixed charge, and the layer was put at the interface by hand. The potentials have no explicit long-range electrostatics. PET-MAD's energies favour large dipoles more than r²SCAN's do, so it probably exaggerates differences between layers. The slab's free faces can set its gap. The melt's height is fixed by an assumed volume for each oxide, which the added thickness mostly repeats.", "note": "This is one small glass. Its step scatters from glass to glass by 0.6 to 1.2 V, depending on the layer, so only the mean of many is a prediction. A state's shares are as the DFT code divides it among the atoms, and another division would give other shares.", "zero_of_the_shifts": "The blank only adds HfO₂ to HfO₂, which should shift nothing, yet its vacuum step lies 0.26 ± 0.05 V from that of the stack with no layer, for an unknown cause. So the zero of these shifts is unsure by about that much, and those from the blank were mostly more negative than the measured ones.", "threshold_shift_of_all_cells_V": {"mean": -0.942, "standard_error": 0.076, "cells": 127, "mean_from_the_stack_with_no_layer": -0.672}, "r2SCAN": {"vacuum_step_hafnia_less_silica_eV": -0.957, "slab_gap_eV": 3.057, "highest_filled_state_shares": {"O": 0.95, "Si": 0.04, "Hf": 0.0, "In": 0.0, "Ba": 0.01}, "lowest_empty_state_shares": {"O": 0.58, "Si": 0.04, "Hf": 0.05, "In": 0.3, "Ba": 0.03}, "threshold_shift_V": -0.687, "largest_force_left_eV_per_angstrom": 0.115, "dopants": {"Ba": {"effective_coordination_number": 6.09, "oxygen_bond_angstrom": 2.692, "share_of_its_oxygens_on_Si": 0.35, "share_of_its_oxygens_on_Hf": 0.74}, "In": {"effective_coordination_number": 5.07, "oxygen_bond_angstrom": 2.157, "share_of_its_oxygens_on_Si": 0.57, "share_of_its_oxygens_on_Hf": 0.36}}, "Si_O_Si_bridges": 42, "oxygens_on_one_Si": 12, "O_O_bonds": 0}, "structure_from_the_learned_potentials": {"cell_angstrom": [10.5, 10.5, 29.0], "elements": "O Si Si O O Si Si O O Si O O Si O O O O O Si O O O O O O O O O Si O O Si O O O Si Si O O O Si O O O Si O O Si O O Si Si Si O Si O O O O Si O O Si Si Si O Si Si O O O O O O Hf O Hf Hf O O O O Hf Hf O Hf O O O O O O Hf Hf O O Hf Hf O O Hf O O Hf Hf O O O O Hf Hf O O Hf O O Hf O O O O O Hf O O Hf O Hf O Hf O O O O Hf O O O Hf O O O O Hf O In O O O Ba In Ba O O O Ba In In Ba O O O", "tags": "011101000001011010001111010101010000000011110111101000111001010111011001112211222121221112221211221122122221111211211122121212111222221211221121111111111111111111", "positions_angstrom": [[0.079, 10.281, 7.692], [7.198, 2.407, 15.597], [7.799, 5.437, 10.949], [0.958, 3.8, 9.877], [1.404, 2.57, 7.488], [6.859, 3.221, 9.202], [5.028, 10.358, 7.056], [2.867, 2.865, 5.378], [10.083, 4.404, 7.711], [9.795, 4.608, 6.1], [2.537, 8.238, 8.46], [8.211, 2.698, 9.913], [1.362, 2.436, 5.866], [9.076, 8.877, 11.841], [4.557, 0.308, 11.046], [9.0, 10.304, 5.533], [7.614, 7.044, 10.703], [5.268, 10.115, 8.635], [1.043, 3.939, 8.288], [8.203, 4.44, 5.749], [8.72, 9.116, 9.228], [5.288, 5.931, 11.957], [9.414, 5.286, 10.787], [0.777, 8.861, 10.336], [4.459, 1.349, 6.752], [0.779, 10.065, 12.862], [0.972, 0.906, 5.476], [4.631, 8.105, 10.348], [0.024, 10.211, 6.054], [2.138, 6.385, 14.398], [4.045, 9.175, 6.523], [4.649, 1.984, 11.138], [6.815, 3.069, 7.532], [0.403, 8.743, 5.533], [2.076, 5.134, 7.893], [9.358, 0.05, 8.744], [3.682, 5.298, 8.115], [0.218, 3.483, 5.339], [10.279, 6.094, 5.65], [7.656, 1.917, 5.413], [4.253, 6.624, 10.95], [0.525, 7.534, 12.709], [7.606, 4.77, 12.467], [3.198, 2.641, 11.394], [0.621, 7.326, 6.273], [3.928, 5.599, 9.708], [5.524, 2.294, 12.48], [5.214, 9.599, 10.156], [6.706, 9.452, 10.795], [2.228, 7.192, 6.062], [0.212, 8.916, 11.869], [4.264, 2.882, 6.224], [7.805, 0.562, 6.278], [8.265, 0.832, 7.823], [9.142, 1.898, 11.024], [5.5, 2.51, 9.821], [6.905, 4.782, 9.745], [6.435, 10.212, 6.274], [4.238, 3.925, 7.481], [1.803, 6.541, 12.863], [4.31, 6.599, 7.361], [1.11, 6.403, 10.018], [3.308, 7.849, 7.071], [0.484, 5.092, 10.718], [1.132, 7.767, 9.154], [9.966, 0.913, 9.964], [7.058, 3.302, 5.961], [8.056, 8.581, 10.599], [2.971, 7.022, 11.889], [5.545, 3.432, 5.344], [0.199, 7.421, 7.858], [8.247, 1.015, 11.942], [9.199, 7.096, 20.06], [10.307, 8.504, 18.389], [4.162, 3.764, 22.135], [0.28, 3.767, 23.609], [5.078, 8.976, 19.545], [1.86, 5.147, 16.02], [5.577, 5.519, 21.652], [3.047, 5.514, 21.847], [2.721, 0.262, 23.657], [3.026, 3.977, 17.247], [6.825, 2.013, 23.235], [7.395, 5.851, 19.698], [8.299, 5.514, 21.847], [6.826, 9.012, 23.235], [8.371, 9.575, 17.28], [8.57, 4.213, 19.393], [6.796, 7.788, 19.548], [7.971, 7.262, 23.659], [5.53, 3.767, 23.607], [5.574, 2.017, 21.65], [2.854, 8.254, 16.888], [1.576, 9.011, 23.237], [4.841, 8.782, 17.486], [0.336, 4.77, 17.461], [1.576, 5.513, 23.238], [4.163, 7.264, 22.136], [2.743, 1.635, 14.543], [3.636, 6.375, 16.973], [1.576, 2.013, 23.235], [0.28, 0.266, 23.608], [2.238, 9.5, 18.261], [9.413, 3.764, 22.135], [9.412, 7.265, 22.135], [0.279, 7.268, 23.611], [0.325, 2.018, 21.652], [4.144, 0.279, 20.021], [4.455, 1.654, 17.603], [6.463, 9.87, 16.796], [3.788, 5.429, 18.877], [3.048, 9.013, 21.847], [0.848, 3.889, 14.664], [3.271, 1.893, 19.143], [7.971, 0.262, 23.658], [1.416, 1.634, 18.678], [8.937, 4.422, 17.243], [3.922, 3.655, 19.927], [2.721, 7.26, 23.66], [3.048, 2.015, 21.846], [4.225, 7.201, 19.947], [8.298, 9.014, 21.847], [0.225, 6.547, 18.678], [2.722, 3.763, 23.661], [0.444, 10.456, 16.166], [9.412, 0.264, 22.134], [7.878, 2.693, 17.046], [0.5, 10.458, 18.206], [9.441, 0.16, 19.79], [4.161, 0.264, 22.134], [5.529, 0.268, 23.608], [0.327, 5.518, 21.653], [8.298, 2.015, 21.845], [5.529, 7.267, 23.61], [8.463, 9.002, 19.244], [0.326, 9.017, 21.651], [1.127, 7.039, 16.761], [6.797, 8.606, 15.348], [6.826, 5.513, 23.237], [5.576, 9.017, 21.652], [2.903, 9.191, 15.164], [5.868, 5.214, 18.58], [7.972, 3.763, 23.66], [1.642, 0.038, 14.608], [8.716, 5.051, 15.346], [5.58, 4.237, 13.107], [8.272, 2.213, 14.451], [8.383, 6.271, 17.775], [6.637, 10.188, 18.927], [6.649, 0.032, 13.228], [9.323, 3.821, 13.684], [6.861, 2.17, 19.419], [1.958, 6.132, 19.287], [10.125, 2.87, 11.973], [3.736, 4.178, 14.29], [9.429, 7.996, 15.534], [2.195, 3.223, 13.108], [4.101, 2.721, 15.86], [6.048, 6.232, 16.061], [1.243, 5.083, 12.205], [6.293, 1.04, 15.704], [6.078, 3.58, 15.267]]}, "structure_after_r2SCAN": {"cell_angstrom": [10.5, 10.5, 29.0], "elements": "O Si Si O O Si Si O O Si O O Si O O O O O Si O O O O O O O O O Si O O Si O O O Si Si O O O Si O O O Si O O Si O O Si Si Si O Si O O O O Si O O Si Si Si O Si Si O O O O O O Hf O Hf Hf O O O O Hf Hf O Hf O O O O O O Hf Hf O O Hf Hf O O Hf O O Hf Hf O O O O Hf Hf O O Hf O O Hf O O O O O Hf O O Hf O Hf O Hf O O O O Hf O O O Hf O O O O Hf O In O O O Ba In Ba O O O Ba In In Ba O O O", "tags": "011101000001011010001111010101010000000011110111101000111001010111011001112211222121221112221211221122122221111211211122121212111222221211221121111111111111111111", "positions_angstrom": [[0.079, 10.281, 7.692], [6.873, 2.465, 15.309], [7.731, 5.415, 10.806], [0.927, 3.834, 9.876], [1.404, 2.57, 7.488], [6.81, 3.14, 9.184], [5.028, 10.358, 7.056], [2.867, 2.865, 5.378], [10.083, 4.404, 7.711], [9.795, 4.608, 6.1], [2.537, 8.238, 8.46], [8.119, 2.633, 9.998], [1.362, 2.436, 5.866], [8.974, 8.642, 11.788], [4.474, 0.251, 10.999], [9.0, 10.304, 5.533], [7.506, 6.99, 10.453], [5.268, 10.115, 8.635], [1.043, 3.939, 8.288], [8.203, 4.44, 5.749], [8.696, 9.134, 9.208], [5.319, 6.019, 11.917], [9.353, 5.299, 10.662], [0.7, 8.882, 10.284], [4.459, 1.349, 6.752], [0.511, 10.16, 12.666], [0.972, 0.906, 5.476], [4.514, 8.095, 10.303], [0.024, 10.211, 6.054], [2.037, 6.315, 14.408], [4.045, 9.175, 6.523], [4.531, 1.928, 10.994], [6.815, 3.069, 7.532], [0.403, 8.743, 5.533], [2.076, 5.134, 7.893], [9.358, 0.05, 8.744], [3.682, 5.298, 8.115], [0.218, 3.483, 5.339], [10.279, 6.094, 5.65], [7.656, 1.917, 5.413], [4.207, 6.623, 10.936], [0.534, 7.598, 12.708], [7.537, 4.748, 12.302], [3.072, 2.554, 11.173], [0.621, 7.326, 6.273], [3.907, 5.571, 9.714], [5.448, 2.272, 12.293], [5.14, 9.558, 10.122], [6.638, 9.384, 10.731], [2.228, 7.192, 6.062], [0.094, 8.883, 11.8], [4.264, 2.882, 6.224], [7.805, 0.562, 6.278], [8.265, 0.832, 7.823], [9.173, 1.824, 10.996], [5.428, 2.414, 9.692], [6.826, 4.71, 9.653], [6.435, 10.212, 6.274], [4.238, 3.925, 7.481], [1.741, 6.526, 12.87], [4.31, 6.599, 7.361], [1.115, 6.444, 10.005], [3.308, 7.849, 7.071], [0.428, 5.158, 10.654], [1.122, 7.798, 9.133], [10.026, 0.987, 9.863], [7.058, 3.302, 5.961], [7.977, 8.514, 10.509], [2.951, 6.956, 11.925], [5.545, 3.432, 5.344], [0.199, 7.421, 7.858], [8.427, 0.779, 11.869], [8.619, 7.196, 19.709], [9.69, 8.54, 17.979], [3.563, 3.864, 21.76], [-0.319, 3.867, 23.234], [4.476, 9.098, 19.179], [1.366, 5.063, 15.947], [4.978, 5.619, 21.277], [2.449, 5.614, 21.472], [2.123, 0.363, 23.282], [2.588, 3.804, 17.013], [6.227, 2.113, 22.86], [6.834, 5.94, 19.37], [7.7, 5.614, 21.472], [6.228, 9.112, 22.86], [7.696, 9.559, 16.888], [8.03, 4.278, 19.14], [6.201, 7.85, 19.201], [7.372, 7.362, 23.284], [4.932, 3.867, 23.232], [4.976, 2.117, 21.274], [2.287, 8.164, 16.601], [0.978, 9.112, 22.862], [4.276, 8.759, 17.135], [-0.169, 4.735, 17.357], [0.978, 5.613, 22.862], [3.564, 7.364, 21.761], [2.379, 1.624, 14.291], [3.101, 6.292, 16.803], [0.977, 2.113, 22.86], [-0.318, 0.367, 23.233], [1.703, 9.392, 17.993], [8.815, 3.864, 21.76], [8.814, 7.366, 21.76], [-0.319, 7.368, 23.236], [-0.273, 2.118, 21.276], [3.567, 0.418, 19.617], [4.056, 1.53, 17.151], [5.814, 9.964, 16.437], [3.307, 5.523, 18.703], [2.45, 9.113, 21.472], [0.591, 3.87, 14.511], [2.788, 2.035, 18.613], [7.373, 0.363, 23.283], [0.932, 1.64, 18.321], [8.445, 4.456, 17.013], [3.403, 3.7, 19.599], [2.122, 7.361, 23.284], [2.449, 2.116, 21.471], [3.666, 7.309, 19.621], [7.699, 9.114, 21.472], [-0.322, 6.604, 18.422], [2.124, 3.863, 23.286], [-0.091, 10.498, 15.933], [8.813, 0.365, 21.759], [7.53, 2.664, 16.776], [0.007, 10.452, 17.95], [8.871, 0.216, 19.396], [3.563, 0.365, 21.759], [4.931, 0.368, 23.233], [-0.271, 5.618, 21.278], [7.7, 2.115, 21.47], [4.931, 7.367, 23.235], [7.858, 9.068, 18.855], [-0.272, 9.117, 21.276], [0.548, 6.99, 16.474], [6.152, 8.699, 14.988], [6.228, 5.613, 22.862], [4.978, 9.117, 21.277], [2.379, 9.173, 14.927], [5.339, 5.23, 18.272], [7.374, 3.863, 23.284], [1.203, 0.099, 14.452], [8.482, 5.121, 15.123], [5.448, 4.213, 12.89], [7.966, 2.275, 14.176], [7.819, 6.303, 17.456], [6.048, 10.256, 18.57], [6.555, 0.053, 13.042], [9.14, 3.863, 13.549], [6.319, 2.231, 19.092], [1.435, 6.22, 18.957], [10.135, 2.809, 11.958], [3.535, 4.059, 13.848], [8.859, 7.967, 15.278], [1.883, 3.122, 12.804], [3.799, 2.737, 15.48], [5.43, 6.349, 15.745], [1.108, 5.126, 12.163], [5.889, 1.159, 15.323], [5.842, 3.724, 15.042]]}, "run_times": ["melt and quench of 2 cells with the learned potential PET-MAD, 64 runs (162 atoms): 2,210 to 11,181 s each on 4 vCPUs (AMD EPYC, Intel Xeon).", "r²SCAN relaxation, 127 runs (162 atoms): 112 to 1,257 s each on 16 vCPUs (AMD EPYC, Intel Xeon).", "HSE06 single point, 4 runs (162 atoms): 539 to 985 s each on 16 vCPUs (AMD EPYC, Intel Xeon)."]}